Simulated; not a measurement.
{"formula": "SrAgAsO4", "space_group": "Cmcm", "property": "self-trapping of a carrier as a small polaron", "of": {"carrier": "electron"}, "method": {"name": "r²SCAN supercell at one k-point, searched from several distortions in PBEsol, with the carrier's self-interaction avoided by taking its energy from an orbital of the distorted, neutral cell and its forces from a run with a twentieth of it", "program": "VASP 6.6.1, with our DFT code for the permittivities", "known_error": "In 34 cases in oxides and halides, of which only three were free holes, it agreed with measurement on whether a carrier traps itself."}, "notes": ["A starting distortion around a single atom was calculated for Ag, and for no other element.", "Only a few of the crystal's bonds and sites were distorted, so a trap elsewhere isn't ruled out.", "The remaining notes are on the crystal's structure and ground state.", "r²SCAN puts Cu's and Ag's filled d levels too high, so such a compound's gap is typically 0.8 to 1.5 eV too narrow, and can close."], "values": {"trapping_energy_eV": 0.0}, "structure": {"cell": {"a": 6.1, "b": 9.677, "c": 7.206}, "sites": [["Ag", "4c", 0, 0.3146, 0.25], ["Sr", "4a", 0, 0, 0], ["As", "4c", 0, 0.647, 0.25], ["O", "8f", 0, 0.2521, 0.5593], ["O", "8g", 0.2231, 0.541, 0.25]], "relaxed_in": "r²SCAN", "starting_structure": "a calculated one, made by putting other elements into a structure from the Materials Project or the Crystallography Open Database and relaxing it with the learned potential PET-OMat"}, "ground_state": {"method": "r²SCAN", "program": "our DFT code", "energy_above_hull_meV_per_atom": 37, "magnetic_order": "none"}, "notes_on_the_results": {"notes": ["The supercell has 84 atoms, and its images lie 9.7 Å apart. In that cell, at one mean-value k-point, away from Γ, VASP relaxed one starting distortion with PBEsol, in which it never bound the electron, and then that one with r²SCAN. In r²SCAN, at that k-point, the undistorted cell's lowest empty orbital is 45% on O, 42% on Ag and 9% on As, counting only what lies within spheres about the atoms, which would miss much of it if it is s-like.", "No self-trapped electron was found. From the likeliest starting structure it spread too far to count as localised in both functionals, even when the forces that it exerts on the atoms were artificially increased. So the trapping energy is given as 0. A large polaron, wider than the cell, isn't ruled out."]}, "run_times": {"this_property": ["Our DFT code, r²SCAN single point (14 atoms, 48 k-points): 7 s on 4 vCPUs (Intel Xeon).", "Our DFT code, r²SCAN DFPT Γ-point phonons, permittivity and Born charges with their ground state (14 atoms, 72 k-points, further k-points of its own for the field's response): 6.0 min on 4 vCPUs (AMD EPYC 7R43).", "pydefect, finite-size charge corrections: 4 s on 4 vCPUs (AMD EPYC)."]}}